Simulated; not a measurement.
{"formula": "La2Pd2Al3", "space_group": "C2/m", "property": "orbital make-up of the electronic states", "method": {"name": "r²SCAN, with Löwdin's projections of the states", "program": "our DFT code", "known_error": "In our tests on 61 crystals, our DFT code and VASP agreed within 0.05 eV on a centre and 1 point on a share nine times in ten, but another choice of orbitals often changes a share by 10 to 60% of itself, and typically moves a centre by 0.1 eV, or by 0.3 for an early metal's d and 0.7 for a metal's p."}, "notes": ["Our DFT code projects the states on free atoms' orbitals, made orthogonal by Löwdin's method, and our own script averages over energy, so counts and shares are approximate.", "A shell's centre is the mean energy of the middle 80% of its filled states, over all its element's atoms, and its marks are the means around their 10% and 90% points. Its count includes its share of the bonds, so a formally empty shell has one too.", "Energies are from the Fermi level, and states are counted down to −12 eV, or −17 for La 5d and Al 3p. A shell may have gaps between its marks, so its centre is a mean and needn't be a level. Weight in a distant band can pull a mark far out, and the centre too.", "Densities of states are of both spins, and are converged to about 5%, except beside narrow peaks and in dips. Those at the Fermi level are averaged over about 0.1 eV, so beside a steep edge they take in its tail.", "The rest of the states lies in shells that aren't named, such as most elements' outer s, or in no orbital, as between the atoms. Most metals' empty p shells aren't projected on, so their neighbours' counts and shares take in part of that weight.", "The d shell of La is wide enough to take in part of the neighbours' states, so its weight in the filled states and at the Fermi level can be too high.", "The f shell of La is empty in the free atom, so its count is mixed in from other states, and its weight in the filled states and at the Fermi level depends much on the projection."], "structure": {"cell": {"a": 11.134, "b": 4.268, "c": 7.332, "beta": 119.75}, "sites": [["La", "4i", 0.3635, 0, 0.2278], ["Pd", "4i", 0.3643, 0, 0.787], ["Al", "2a", 0, 0, 0], ["Al", "4i", 0.1485, 0, 0.4307]], "relaxed_in": "r²SCAN", "starting_structure": "a calculated one from the Alexandria database"}, "values": {"filled_shells": {"La 5d": {"electrons_per_atom": 2.2, "centre_eV": -1.92, "lower_mark_eV": -5.4, "upper_mark_eV": -0.2}, "La 4f": {"electrons_per_atom": 0.2, "centre_eV": -1.67, "lower_mark_eV": -4.3, "upper_mark_eV": -0.2}, "Pd 4d": {"electrons_per_atom": 9.3, "centre_eV": -3.77, "lower_mark_eV": -5.0, "upper_mark_eV": -2.5}, "Al 3p": {"electrons_per_atom": 2.1, "centre_eV": -2.68, "lower_mark_eV": -6.1, "upper_mark_eV": -0.5}}, "states_at_the_fermi_level_per_eV_per_atom": 0.64, "mean_states_per_eV_per_atom_in_ranges_from_the_fermi_level": {"−1.5 to 0 eV": 0.58, "−0.3 to 0 eV": 0.56, "0 to 0.3 eV": 0.68, "0 to 1.5 eV": 0.65}, "shares_at_the_fermi_level_percent": {"La 5d": 46, "Al 3p": 30, "Pd 4d": 8, "La 4f": 5, "the rest": 12}, "states_at_the_fermi_level_per_eV_per_atom_of_its_element": {"La 5d": 1.03, "La 4f": 0.1, "Pd 4d": 0.17, "Al 3p": 0.44}}, "ground_state": {"method": "r²SCAN", "program": "our DFT code", "energy_above_hull_meV_per_atom": 33, "magnetic_order": "none"}, "notes_on_the_results": {"notes": ["Within 1.5 eV of the Fermi level the density of states, per eV and atom and averaged over about 0.1 eV, is highest (0.79) at +1.35 eV. Within 1.5 eV of the Fermi level it is lowest (0.39) at the lower end of that range."]}, "run_times": {"this_property": ["Our DFT code, r²SCAN single point with density of states (7 atoms, 10×10×10 k-mesh, 18×18×18 k-mesh for the density of states): 62 s on 16 vCPUs (AMD EPYC)."]}}